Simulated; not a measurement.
{"formula": "BaSr3Ca3", "space_group": "R-3", "property": "orbital make-up of the electronic states", "method": {"name": "r²SCAN, with Löwdin's projections of the states", "program": "our DFT code", "known_error": "In our tests on 61 crystals, our DFT code and VASP agreed within 0.05 eV on a centre and 1 point on a share nine times in ten, but another choice of orbitals often changes a share by 10 to 60% of itself, and typically moves a centre by 0.1 eV, or by 0.3 for an early metal's d and 0.7 for a metal's p."}, "notes": ["Our DFT code projects the states on free atoms' orbitals, made orthogonal by Löwdin's method, and our own script averages over energy, so counts and shares are approximate.", "A shell's centre is the mean energy of the middle 80% of its filled states, over all its element's atoms, and its marks are the means around their 10% and 90% points. Its count includes its share of the bonds, so a formally empty shell has one too.", "Energies are from the Fermi level, and states are counted down to −17 eV. A shell may have gaps between its marks, so its centre is a mean and needn't be a level. Weight in a distant band can pull a mark far out, and the centre too.", "Densities of states are of both spins, and are converged to about 5%, except beside narrow peaks and in dips. Those at the Fermi level are averaged over about 0.1 eV, so beside a steep edge they take in its tail.", "The rest of the states lies in shells that aren't named, such as most elements' outer s, or in no orbital, as between the atoms. Most metals' empty p shells aren't projected on, so their neighbours' counts and shares take in part of that weight.", "The empty d shells of Ba, Sr and Ca are projected on for the shares, and not for the counts.", "The d shells of Ba, Sr and Ca are wide enough to take in part of the neighbours' states, so their weight at the Fermi level can be too high.", "These states are calculated without spin–orbit coupling, which would split Ba 5p."], "structure": {"cell": {"a": 11.102, "c": 20.605}, "sites": [["Ba", "6c", 0, 0, 0.2447], ["Sr", "18f", 0.0401, 0.2398, 0.4171], ["Ca", "18f", 0.0476, 0.2331, 0.9197]], "relaxed_in": "r²SCAN", "starting_structure": "a calculated one from the Alexandria database"}, "values": {"filled_shells": {"Ba 5p": {"electrons_per_atom": 6.0, "centre_eV": -14.59, "lower_mark_eV": -14.6, "upper_mark_eV": -14.6}}, "states_at_the_fermi_level_per_eV_per_atom": 0.44, "mean_states_per_eV_per_atom_in_ranges_from_the_fermi_level": {"−1.5 to 0 eV": 0.84, "−0.3 to 0 eV": 0.55, "0 to 0.3 eV": 1.59, "0 to 1.5 eV": 1.54}, "shares_at_the_fermi_level_percent": {"Sr 4d": 34, "Ca 3d": 26, "Ba 5d": 21, "the rest": 19}, "states_at_the_fermi_level_per_eV_per_atom_of_its_element": {"Ba 5d": 0.64, "Sr 4d": 0.35, "Ca 3d": 0.26}}, "ground_state": {"method": "r²SCAN", "program": "our DFT code", "energy_above_hull_meV_per_atom": null, "magnetic_order": "antiferromagnetic"}, "notes_on_the_results": {"notes": ["Within 1.5 eV of the Fermi level the density of states, per eV and atom and averaged over about 0.1 eV, is highest (2.56) at the upper end of that range. Within 1.5 eV of the Fermi level it is lowest (0.40) at −0.05 eV.", "The remaining notes are on the crystal's structure and ground state.", "Each spin is spread over several atoms or lies between them. The spin density's absolute value adds up to 3.50 μB per formula unit, and the moments within atomic spheres, without their signs, to 0.04. The state that counts as parallel spins has a net moment of 0.68 μB per formula unit, though part of that state's own spin density is opposed, so that its absolute value adds up to 3.79. DFT often gives a metal weak moments that the real one lacks, so this one's may not be real."]}, "run_times": {"this_property": ["Our DFT code, r²SCAN single point with density of states, 4 runs (14 atoms, 4×4×4 k-mesh, 8×8×8 k-mesh for the density of states, spin-polarised): 7.3 to 17 min each on 16 vCPUs (Intel Xeon), summing to 54 min.", "Of these, the runs added for the analysis of the shells (methods run: r²SCAN) used 5.8 vCPU-hours.", "Of these, the runs added for the analysis of the Fermi level (methods run: r²SCAN) used 8.6 vCPU-hours.", "A calculation may also rest on runs that weren't added for it."]}}